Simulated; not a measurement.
{"kind": "the pinning of a ferroelectric domain wall by a point defect", "material": "HfO₂", "phase": "the polar orthorhombic phase (Pca2₁), with its long axis a, its polar and spacer layers of oxygen stacked along b, and its polar axis c. Its non-polar parent is taken as the cubic fluorite", "condition": "on its own relaxed lattice", "wall": "180° wall on (010), with the tetragonal pattern kept and the polar layers in register", "domains": "B is A under the operation (−a,b,−c) about a cation's site of the cubic fluorite. The tetragonal pattern is the oxygen columns' alternating shift along a.", "route": "As the wall moves, each oxygen stays within its own tetrahedron of cations.", "defect": "Al in place of Hf paired with a vacancy of O, with a charge of +1", "site": "at (0, 0, 0) and (−0.25, −0.25, 0.25) of the non-polar parent's cell. The oxygen's site has 3 cation neighbours in A and 3 in B", "method": "Plane-wave PAW DFT at 0 K, with no applied field and no zero-point energy, in our DFT code, whose builds are named with the runs below. The main method is r²SCAN+rVV10, on whose forces the structures were relaxed. The periodic cell has 216 sites and two walls, and is 45 Å long. Its vectors are held at the clean cell's, midway through a step. The defect repeats every 7.3 Å along the wall, one to 53 Å², and every energy is for that area. A uniform background balances its charge, with no correction. Its images make a charged sheet, whose field can attract a wall that is more polarisable than a domain. One wall was put at 4 places, 5.0 Å apart. At each, the defect began on its own site, wherever the switching had carried that, and its diffusion wasn't searched. Deep in a domain the defect lies 13.2 Å or more from either wall. Each time DFT relaxed it, the learned potential PET-MAD then relaxed 11 shaken copies, and DFT tried the lowest other forms that it found, and those from the wall's other places, if any. PET-MAD also relaxed up to 24 starts each time with one nearby oxygen moved by about 1 Å. DFT tried up to three low forms from those, and any like forms from the other places, short of a hop, which lowered none of the structures. Switching carries one part of the defect along, and a wall that leaves it behind wasn't calculated. A wall's stated distance leaves out any slide or lean of under a fifth of a step. At its lowest place, the host's moves and any empty site count from a clean cell whose wall lies only about there, which can shift them by 0.1 Å or more. A climbing elastic band joins each place to the next. It began on the clean wall's path, and on another too where PET-MAD found a lower one from other orders of the moving rows. The values in r²SCAN, PBEsol, LDA and HSE06 are single points on the main method's structures, stretched to each one's own lattice, which tend to agree better than separate relaxations would. At this wall the LDA can favour the form halfway through a step, where it usually has no point. So its barriers, which count from a band's ends, can lie far under its highest climbs, as they did by 21 to 69% in three alloys that are rich in Zr. Our DFT code's energies are on a shifted 2×2×1 k-mesh, at a cutoff of 540 eV (510 in HSE06). Its search for lower electronic states was on for each of those points, which were closed shells, without spin.", "numerical_checks": "For 55 cases in AlN, GaN and ZnO, a cell of 1.5 or 2 times the area, with longer columns, changed 54 bindings by 0.012 eV on average (7% of their mean size, and 0.15 eV at most, though some under 0.04 eV rose by half or more), and one by 0.22 eV, or 46% (GaN's N vacancy with a charge of +3, which took another form in the wider cell). But the barrier through the defect, less the clean wall's, fell in 46 of the 47 that have one, on average by about 100% of its mean size, and in nine enough to change its sign. For three defects in PbTiO₃, at 2.25 times the area, those two changes were 27% and 87%. For six at HfO₂'s Pbca wall, at twice the area, they were 7% and 104%, and for a charged vacancy the second changed sign. At another of HfO₂'s (010) walls three bindings fell by 8 to 38%, most for a charged vacancy that had held the wall partway through a step. So barriers, and such bindings, hold only for the cell that is named. Other walls of fluorites, and the niobates, hadn't been compared so. In 16 cases VASP's bindings on the same structures differed by 4% on average. Three times as many shaken copies changed none of 15 defects in AlN, HfO₂ and PbTiO₃ by over 1 meV, but shakes can miss a lower form altogether. Only fluorites can have had such starts, and the method says if they did. ", "series": ["The 180° wall on (010), with the tetragonal pattern kept and the polar layers in register, moving so that each oxygen stays within its own tetrahedron of cations, in HfO₂, on its own relaxed lattice, with a defect at (0, 0, 0) and (−0.25, −0.25, 0.25) of the non-polar parent's cell, in a supercell of 216 sites, changing the defect", "The 180° wall on (010), with the tetragonal pattern kept and the polar layers in register, moving so that each oxygen stays within its own tetrahedron of cations, with Al in place of a cation paired with a vacancy of O, with a charge of +1, at (0, 0, 0) and (−0.25, −0.25, 0.25) of the non-polar parent's cell, in a supercell of 216 sites, changing the crystal"], "lab_check": "No measured wall energy, barrier or binding energy was found for HfO₂ or ZrO₂, so these values are unchecked. Of the first twelve 180° walls calculated in Hf₀.₅Zr₀.₅O₂, the main method's lowest is the one that is locally Pbca, which is the one that has been imaged (PMC8814215). That is a weak test, since earlier calculations agree. A preprint's line scans find more La at two of HfO₂'s walls than in the domains (arXiv:2603.15041), and our mark, set beforehand, was that La paired with a vacancy binds by over 0.05 eV at more than half of the walls. It does so at four of the six that were calculated, one of them by only 0.07 eV, and the other two give no binding, since the vacancy hops. That too is weak, as it tests only a sign, and our rule for telling a hop was settled after those runs.", "doubts": ["Some of these results are doubtful; see the notes after them."], "frame": "The wall lies in the xy plane, with the domain A above it and B below, and a step moves it upwards, so that B grows. From the non-polar parent, A's cations are shifted against its anions towards +x, and B's towards −x, and at a 90° wall both towards +z as well. A row is a line of atoms along x.", "meanings": "The binding energy is how far the lowest of the wall's places lies below the defect deep in the domain that it prefers. It's about zero or negative for a defect that repels the wall. It's counted from the named site, and another may be far lower even in a domain. The highest climb is the largest rise from any place to a later one as the wall passes, where steps beyond those calculated are taken to have the clean barrier.", "binding_energy_eV": {"r²SCAN+rVV10": 1.248, "r²SCAN": 1.086, "PBEsol": 1.143, "LDA": 1.298, "HSE06": 1.059}, "energy_deep_in_B_less_that_deep_in_A_eV": {"r²SCAN+rVV10": 0.056, "r²SCAN": 0.141, "PBEsol": 0.035, "LDA": -0.037, "HSE06": 0.184}, "clean_wall's_barrier_eV": {"r²SCAN+rVV10": 0.264, "r²SCAN": 0.282, "PBEsol": 0.234, "LDA": 0.191, "HSE06": 0.254}, "highest_climb_to_pass_the_defect_upwards_and_downwards_eV": {"r²SCAN+rVV10": [1.567, 1.511], "r²SCAN": [1.509, 1.368], "PBEsol": [1.412, 1.377], "LDA": [1.489, 1.526], "HSE06": [1.497, 1.313]}, "agreement": "The methods agree on the sign of the defect's binding energy to the wall, and span 18% of the largest value. The methods agree on the sign of the highest climb to pass the defect, in the harder direction, less the clean wall's barrier, and span 12% of the largest value.", "as_the_wall_passes": {"states": ["defect deep in A", "wall 1.5 Å below the pair's middle", "top of band 1", "wall 6.9 Å above the pair's middle", "defect deep in B"], "energies_eV": {"r²SCAN+rVV10": [0.0, -1.248, -0.034, -0.04, 0.056], "r²SCAN": [0.0, -1.086, 0.044, 0.041, 0.141], "PBEsol": [0.0, -1.143, -0.038, -0.049, 0.035], "LDA": [0.0, -1.335, -0.102, -0.115, -0.037], "HSE06": [0.0, -1.059, 0.073, 0.08, 0.184]}}, "in_r²SCAN+rVV10": {"clean_wall_energy_mJ_per_m2": 420, "single_domain": {"lattice_Å": {"a": 5.231, "b": 5.018, "c": 5.043}, "change_of_polarisation_as_the_wall_passes_by_Berry_phases_µC_per_cm2": 108.0}, "deep_in_A": {"Al in place of Hf": {"distances_to_the_nearest_counter_ions_Å": [1.83, 1.86, 1.92, 1.93, 1.95, 2.63, 3.43, 3.46], "Bader_charge": 2.58}, "a vacancy of O": {"distances_of_the_nearest_counter_ions_from_the_empty_site_Å": [2.25, 2.39, 2.51, 3.21]}, "from_the_first_part_to_the_second_Å": [1.0, -1.21, -1.95], "furthest_move_of_a_host_atom": "O, by 0.37 Å"}, "deep_in_B": {"Al in place of Hf": {"distances_to_the_nearest_counter_ions_Å": [1.91, 1.92, 1.97, 2.03, 2.05, 2.06, 3.31, 3.35], "Bader_charge": 2.59}, "a vacancy of O": {"distances_of_the_nearest_counter_ions_from_the_empty_site_Å": [2.28, 2.34, 2.38, 3.14]}, "from_the_first_part_to_the_second_Å": [2.01, -0.55, -1.13], "furthest_move_of_a_host_atom": "O, by 0.37 Å"}, "at_the_lowest_of_the_wall's_places": {"Al in place of Hf": {"distances_to_the_nearest_counter_ions_Å": [1.8, 1.84, 1.85, 1.93, 2.14, 2.78, 2.96, 3.11], "Bader_charge": 2.58}, "a vacancy of O": {"distances_of_the_nearest_counter_ions_from_the_empty_site_Å": [2.25, 2.54, 2.57, 2.66]}, "from_the_first_part_to_the_second_Å": [1.34, -1.25, -1.8], "furthest_move_of_a_host_atom": "O, by 0.39 Å"}}, "from_the_last_filled_level_to_the_first_empty_one_on_the_k-mesh_deep_in_A_deep_in_B_and_at_the_lowest_place_eV": {"about": "The charged sheet bends the bands across this cell, which can narrow these by 1 eV or more, and in a squat cell its images can widen them. So they're neither the crystal's gap nor a lone defect's level.", "r²SCAN+rVV10": [3.47, 3.62, 4.18], "HSE06": [4.56, 4.7, 5.26], "with_the_walls_and_no_defect": {"r²SCAN+rVV10": 4.94, "HSE06": 6.09}}, "structure_in_r²SCAN+rVV10": {"about": "The atoms within 3.9 Å of the first-named part of the defect at the lowest of the wall's places, in Å from it.", "atoms": ["Al 0.000 0.000 0.000", "O -1.094 -1.268 0.660", "O 1.334 0.981 0.793", "O -0.896 0.645 -1.484", "O -1.118 1.210 1.012", "O 1.371 -1.606 0.369", "O 1.649 1.210 -1.886", "O -1.127 -2.016 -1.856", "O 0.862 -0.882 2.855", "Hf -2.385 -0.360 2.040", "Hf -2.255 2.286 -0.355", "Hf 0.140 -2.636 1.909", "Hf 0.141 2.575 2.027", "Hf 2.650 -0.301 1.914", "Hf 2.666 2.360 -0.489", "Hf -2.198 -0.351 -2.919", "Hf 0.177 2.287 -2.936", "Hf -2.377 -2.871 -0.489", "O -3.632 1.001 0.925", "O 1.467 3.529 0.730"]}, "notes_on_the_results": {"doubts": ["At 3 of its places the flat wall was no minimum, and all or part of it moved with no barrier.", "At its lowest place the wall is partway through a step. Holding it there costs more for a larger area, so the binding depends on the defects' spacing."]}, "run_times": ["r²SCAN+rVV10 relaxation of the unit cell in our DFT code, with starts or steps proposed by the learned potential PET-MAD, and its Berry phases (12 atoms): 73 s on 8 vCPUs (AMD EPYC).", "r²SCAN+rVV10 relaxations and elastic bands of a clean wall in our DFT code, with starts or steps proposed by the learned potential PET-MAD (108 atoms): 2,751 s on 8 vCPUs (AMD EPYC).", "r²SCAN+rVV10 single points in our DFT code, with a search for lower electronic states (108 atoms): 905 s on 8 vCPUs (AMD EPYC).", "r²SCAN+rVV10 relaxations and elastic bands of the clean wall in the defect's cell, in our DFT code, with starts or steps proposed by the learned potential PET-MAD (216 atoms): 2,625 s on 32 vCPUs (AMD EPYC).", "r²SCAN+rVV10 relaxations of the defect with the wall at one place, in our DFT code, with starts or steps proposed by the learned potential PET-MAD, 6 runs (215 atoms): 504 to 834 s each on 16 vCPUs (AMD EPYC).", "r²SCAN+rVV10 relaxations in our DFT code, where the defect's forms at the wall's places differed, from each other's (215 atoms): 2,692 s on 16 vCPUs (AMD EPYC).", "a search by the learned potential PET-MAD for forms of the defect with one anion moved far, and r²SCAN+rVV10 relaxations in our DFT code of any low ones, 6 runs (215 atoms): 245 to 709 s each on 16 vCPUs (AMD EPYC, Intel Xeon).", "r²SCAN+rVV10 elastic bands of one step of the wall, in our DFT code, with starts or steps proposed by the learned potential PET-MAD (215 atoms): 4,226 s on 16 vCPUs (AMD EPYC).", "r²SCAN+rVV10 single points in our DFT code, with a search for lower electronic states, 2 runs (215 to 216 atoms): 1,195 to 1,970 s each on 16 vCPUs (AMD EPYC, Intel Xeon 6975P-C).", "r²SCAN relaxation of the unit cell in our DFT code, with starts or steps proposed by the learned potential PET-MAD, and its Berry phases (12 atoms): 61 s on 8 vCPUs (AMD EPYC).", "r²SCAN single points in our DFT code, with a search for lower electronic states, 2 runs (215 to 216 atoms): 1,281 to 3,425 s each on 16 vCPUs (AMD EPYC, Intel Xeon Platinum 8488C).", "PBEsol relaxation of the unit cell in our DFT code, with starts or steps proposed by the learned potential PET-MAD, and its Berry phases (12 atoms): 63 s on 8 vCPUs (AMD EPYC).", "PBEsol single points in our DFT code, with a search for lower electronic states, 2 runs (215 to 216 atoms): 302 to 659 s each on 16 vCPUs (AMD EPYC, Intel Xeon).", "LDA relaxation of the unit cell in our DFT code, with starts or steps proposed by the learned potential PET-MAD, and its Berry phases (12 atoms): 55 s on 8 vCPUs (AMD EPYC).", "LDA single points in our DFT code, with a search for lower electronic states, 2 runs (215 to 216 atoms): 310 to 742 s each on 16 vCPUs (AMD EPYC, Intel Xeon).", "HSE06 relaxation of the unit cell in our DFT code, with starts or steps proposed by the learned potential PET-MAD (12 atoms): 63 s on 8 vCPUs (AMD EPYC).", "HSE06 single points in our DFT code, with a search for lower electronic states (216 atoms): 168 s on one H200.", "HSE06 single points in our DFT code, with a search for lower electronic states (215 atoms): 9,657 s on 32 vCPUs (Intel Xeon)."]}